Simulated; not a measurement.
{"material": "amorphous SiO₂/largely crystalline HfO₂ with an oxide layer of 75% Th and 25% Sr", "family": "dipole layers between amorphous silica and largely crystalline hafnia", "design": {"dopant": "Sr", "codopant": "Th", "share": 75}, "added_cations_1e14_per_cm2": {"Sr": 1.81, "Th": 5.44}, "method": "Learned potentials made this structure. NEP89 quenched the two films, and PET-MAD relaxed them, and then, with every mass set to 25 u, melted the middle of the stack at 5000 K, held it at 3200 K for 4.5 ps, cooled it to 1400 K in 9 ps and then to 100 K, and relaxed it. r²SCAN at 500 eV (PAW, Γ point, dipole correction) then relaxed it for up to 12 steps, towards 0.12 eV/Å. Atoms tagged 0 stayed where the potentials put them, and those tagged 2 moved as one body. The undoped stacks' and crystalline oxides' values were calculated beforehand in the DFT code, with the same PAW files. A threshold shift is the vacuum step of a blank, which is the same stack with a layer of HfO₂, less this stack's.", "check_against_measurements": "This method missed its check: for six elements, differences between mean shifts were 0.32 V off, where 0.25 was allowed and predicting no change gives 0.44. That supports a large change's direction, and not its size. The other quantities are unchecked. Measured with Sr alone, in other stacks: the most negative of five caps of unknown dose (Kirsch et al., Applied Physics Letters, 2008), whose shifts were 0.25 to 0.6 V in size (Sivasubramani et al., VLSI Symposium 2007). No measured shift was compared for Th.", "limits": "There is no silicon channel, gate metal or fixed charge, and the layer was put at the interface by hand. The potentials have no explicit long-range electrostatics. PET-MAD's energies favour large dipoles more than r²SCAN's do, so it probably exaggerates differences between layers. The slab's free faces can set its gap. The melt's height is fixed by an assumed volume for each oxide, which the added thickness mostly repeats.", "note": "This is one small glass. Its step scatters from glass to glass by 0.6 to 1.2 V, depending on the layer, so only the mean of many is a prediction. A state's shares are as the DFT code divides it among the atoms, and another division would give other shares.", "zero_of_the_shifts": "The blank only adds HfO₂ to HfO₂, which should shift nothing, yet its vacuum step lies 0.26 ± 0.05 V from that of the stack with no layer, for an unknown cause. So the zero of these shifts is unsure by about that much, and those from the blank were mostly more negative than the measured ones.", "threshold_shift_of_all_cells_V": {"mean": -0.555, "standard_error": 0.072, "cells": 128, "mean_from_the_stack_with_no_layer": -0.291}, "r2SCAN": {"vacuum_step_hafnia_less_silica_eV": -1.41, "slab_gap_eV": 3.928, "highest_filled_state_shares": {"O": 0.93, "Si": 0.05, "Hf": 0.0, "Th": 0.01, "Sr": 0.01}, "lowest_empty_state_shares": {"O": 0.39, "Si": 0.0, "Hf": 0.61, "Th": 0.0, "Sr": 0.0}, "threshold_shift_V": 0.021, "largest_force_left_eV_per_angstrom": 0.11, "dopants": {"Sr": {"effective_coordination_number": 4.63, "oxygen_bond_angstrom": 2.541, "share_of_its_oxygens_on_Si": 0.55, "share_of_its_oxygens_on_Hf": 0.27}, "Th": {"effective_coordination_number": 5.55, "oxygen_bond_angstrom": 2.328, "share_of_its_oxygens_on_Si": 0.32, "share_of_its_oxygens_on_Hf": 0.61}}, "Si_O_Si_bridges": 43, "oxygens_on_one_Si": 10, "O_O_bonds": 0}, "structure_from_the_learned_potentials": {"cell_angstrom": [10.5, 10.5, 29.0], "elements": "O O O Si O O Si Si O O O O O O Si O O Si Si O O O Si O O Si Si Si Si O O O Si Si O O O O O O O O O Si O Si O O O O O O Si Si Si O Si O Si O Si O O Si O Si Si O O O O O O O Hf O O O Hf O O O Hf O O O O Hf Hf Hf O Hf Hf Hf O Hf Hf O Hf O Hf Hf O O O Hf Hf O O O O O Hf O O O Hf O O O Hf Hf O Hf O Hf Hf O O O O O O O O O Hf O O O O O O O Th O Th Th Th O O O Sr O O O O O O O O Th O Sr Th O", "tags": "0010101110110011100001100000111101010111100011001100110001111111000011002121222112111212221121211121112122122111121222122221211111122211222212121111111111111111111111", "positions_angstrom": [[1.993, 1.491, 8.983], [4.124, 2.274, 7.586], [0.298, 0.392, 11.361], [9.264, 4.665, 6.062], [8.548, 9.141, 10.189], [5.684, 2.677, 5.554], [5.049, 9.606, 9.554], [1.199, 1.66, 12.002], [8.049, 1.234, 10.163], [8.797, 4.752, 7.616], [8.843, 7.272, 14.325], [1.059, 5.679, 9.728], [2.145, 7.383, 8.046], [10.11, 0.345, 8.738], [5.256, 4.132, 10.039], [1.842, 9.022, 12.262], [3.722, 3.608, 9.666], [0.971, 0.713, 7.975], [4.201, 2.12, 5.98], [4.209, 0.537, 5.618], [8.827, 8.846, 6.071], [7.576, 4.826, 12.261], [8.637, 0.006, 9.306], [0.707, 1.694, 6.693], [6.186, 9.282, 6.051], [2.077, 8.446, 6.813], [9.853, 7.606, 6.381], [4.667, 9.713, 6.439], [6.67, 1.464, 11.026], [4.306, 9.385, 12.741], [8.217, 6.492, 10.207], [6.383, 4.532, 8.918], [0.854, 7.152, 9.011], [8.57, 5.112, 11.106], [7.365, 2.613, 7.685], [1.006, 1.808, 16.24], [4.688, 10.034, 8.027], [3.596, 9.334, 10.293], [2.158, 5.519, 12.154], [0.649, 8.326, 10.149], [4.749, 2.719, 14.159], [10.065, 7.369, 8.007], [2.804, 2.816, 5.407], [7.881, 3.848, 8.603], [5.681, 0.304, 10.423], [10.368, 1.785, 15.01], [1.689, 9.894, 7.418], [1.978, 3.761, 7.684], [10.098, 5.251, 11.774], [4.942, 5.431, 10.935], [3.549, 8.567, 6.138], [7.71, 10.076, 8.074], [3.148, 9.917, 11.771], [1.068, 4.835, 11.166], [2.926, 2.761, 8.553], [8.186, 3.61, 5.388], [1.425, 3.113, 6.299], [6.044, 8.284, 9.735], [8.313, 8.293, 13.187], [9.765, 8.656, 12.466], [7.49, 7.918, 10.455], [7.603, 9.45, 14.071], [5.938, 2.86, 10.758], [0.396, 9.24, 11.478], [9.304, 6.249, 5.645], [7.235, 2.443, 6.063], [7.643, 9.903, 6.464], [7.726, 0.898, 5.772], [8.704, 3.886, 9.992], [1.147, 3.147, 11.244], [0.268, 4.088, 5.728], [0.856, 7.983, 5.83], [8.614, 4.646, 23.559], [9.776, 8.089, 19.956], [2.07, 2.893, 23.183], [4.281, 2.627, 17.817], [8.612, 1.146, 23.555], [0.599, 9.894, 21.798], [9.985, 8.143, 22.084], [4.489, 1.143, 19.95], [7.135, 9.845, 17.744], [0.597, 2.895, 21.796], [5.708, 8.319, 18.113], [4.486, 10.06, 17.916], [9.429, 6.596, 17.801], [3.322, 9.901, 21.6], [3.663, 7.599, 17.351], [2.071, 9.894, 23.185], [2.071, 6.392, 23.179], [7.322, 6.393, 23.187], [9.673, 4.625, 19.868], [3.125, 2.654, 19.543], [4.737, 8.146, 22.081], [3.144, 9.897, 19.475], [3.365, 8.146, 23.551], [8.362, 9.878, 19.506], [5.506, 4.409, 18.223], [4.869, 4.829, 16.359], [7.318, 2.893, 23.184], [1.603, 4.594, 15.591], [8.306, 2.913, 19.47], [8.402, 6.35, 19.534], [0.922, 1.144, 23.611], [7.156, 4.756, 19.515], [3.365, 4.643, 23.55], [9.985, 1.144, 22.084], [0.497, 1.132, 18.248], [6.174, 8.147, 23.612], [5.847, 2.892, 21.793], [6.873, 2.958, 17.937], [6.283, 1.191, 16.024], [5.283, 6.349, 18.632], [5.916, 1.116, 17.961], [3.323, 6.395, 21.595], [0.786, 1.85, 13.569], [5.849, 6.395, 21.797], [4.732, 1.143, 22.084], [0.924, 4.646, 23.609], [9.755, 9.831, 18.02], [8.573, 9.894, 21.6], [7.32, 9.894, 23.184], [9.983, 4.644, 22.084], [8.615, 8.144, 23.557], [4.924, 6.769, 15.622], [0.924, 8.141, 23.61], [3.325, 6.61, 19.322], [0.574, 7.947, 18.301], [3.357, 0.677, 15.176], [4.518, 8.313, 19.945], [1.901, 1.026, 19.741], [7.225, 1.088, 19.593], [8.571, 6.394, 21.601], [0.599, 6.393, 21.79], [6.173, 4.644, 23.608], [7.247, 8.076, 19.515], [1.59, 3.112, 18.368], [4.736, 4.644, 22.079], [6.171, 1.143, 23.61], [3.318, 2.889, 21.596], [3.364, 1.145, 23.559], [4.043, 4.532, 19.764], [8.569, 2.897, 21.6], [1.574, 6.092, 18.359], [5.851, 9.895, 21.791], [4.138, 6.791, 12.389], [7.192, 7.926, 12.061], [0.167, 4.461, 17.239], [3.237, 2.963, 15.574], [5.53, 0.36, 14.185], [6.894, 1.359, 12.598], [0.53, 8.084, 16.2], [9.739, 1.102, 19.958], [7.069, 3.666, 14.144], [3.108, 7.161, 14.485], [2.726, 0.994, 11.893], [9.532, 2.594, 17.932], [4.925, 8.885, 15.406], [9.671, 0.329, 15.218], [5.491, 6.092, 13.869], [1.756, 9.871, 17.857], [2.03, 8.181, 19.728], [8.698, 8.941, 16.036], [9.495, 3.143, 15.137], [0.688, 6.361, 14.072], [2.723, 9.189, 15.824], [6.663, 7.368, 16.578]]}, "structure_after_r2SCAN": {"cell_angstrom": [10.5, 10.5, 29.0], "elements": "O O O Si O O Si Si O O O O O O Si O O Si Si O O O Si O O Si Si Si Si O O O Si Si O O O O O O O O O Si O Si O O O O O O Si Si Si O Si O Si O Si O O Si O Si Si O O O O O O O Hf O O O Hf O O O Hf O O O O Hf Hf Hf O Hf Hf Hf O Hf Hf O Hf O Hf Hf O O O Hf Hf O O O O O Hf O O O Hf O O O Hf Hf O Hf O Hf Hf O O O O O O O O O Hf O O O O O O O Th O Th Th Th O O O Sr O O O O O O O O Th O Sr Th O", "tags": "0010101110110011100001100000111101010111100011001100110001111111000011002121222112111212221121211121112122122111121222122221211111122211222212121111111111111111111111", "positions_angstrom": [[1.993, 1.491, 8.983], [4.124, 2.274, 7.586], [0.337, 0.389, 11.373], [9.264, 4.665, 6.062], [8.556, 9.145, 10.198], [5.684, 2.677, 5.554], [5.066, 9.607, 9.554], [1.242, 1.655, 12.007], [8.064, 1.252, 10.132], [8.797, 4.752, 7.616], [8.968, 7.208, 14.334], [1.061, 5.679, 9.721], [2.145, 7.383, 8.046], [10.11, 0.345, 8.738], [5.265, 4.116, 10.06], [1.89, 9.02, 12.265], [3.733, 3.596, 9.668], [0.971, 0.713, 7.975], [4.201, 2.12, 5.98], [4.209, 0.537, 5.618], [8.827, 8.846, 6.071], [7.619, 4.799, 12.264], [8.641, 0.002, 9.305], [0.707, 1.694, 6.693], [6.186, 9.282, 6.051], [2.077, 8.446, 6.813], [9.853, 7.606, 6.381], [4.667, 9.713, 6.439], [6.699, 1.455, 11.02], [4.356, 9.389, 12.73], [8.231, 6.491, 10.225], [6.385, 4.519, 8.931], [0.854, 7.152, 9.011], [8.6, 5.102, 11.105], [7.365, 2.613, 7.685], [1.164, 1.721, 16.271], [4.688, 10.034, 8.027], [3.614, 9.34, 10.289], [2.183, 5.535, 12.14], [0.679, 8.33, 10.146], [4.93, 2.584, 14.218], [10.065, 7.369, 8.007], [2.804, 2.816, 5.407], [7.881, 3.848, 8.603], [5.696, 0.312, 10.406], [10.511, 1.763, 15.061], [1.689, 9.894, 7.418], [1.978, 3.761, 7.684], [10.124, 5.243, 11.773], [4.964, 5.408, 10.967], [3.549, 8.567, 6.138], [7.71, 10.076, 8.074], [3.19, 9.917, 11.772], [1.09, 4.84, 11.161], [2.926, 2.761, 8.553], [8.186, 3.61, 5.388], [1.425, 3.113, 6.299], [6.06, 8.288, 9.769], [8.408, 8.229, 13.212], [9.815, 8.641, 12.454], [7.51, 7.917, 10.482], [7.742, 9.392, 14.124], [5.947, 2.848, 10.789], [0.446, 9.238, 11.482], [9.304, 6.249, 5.645], [7.235, 2.443, 6.063], [7.643, 9.903, 6.464], [7.726, 0.898, 5.772], [8.724, 3.889, 9.98], [1.185, 3.149, 11.266], [0.268, 4.088, 5.728], [0.856, 7.983, 5.83], [8.832, 4.482, 23.642], [10.015, 7.942, 20.032], [2.288, 2.729, 23.266], [4.526, 2.471, 17.91], [8.829, 0.982, 23.638], [0.816, 9.73, 21.881], [10.202, 7.979, 22.168], [4.708, 0.983, 20.04], [7.375, 9.68, 17.834], [0.814, 2.731, 21.879], [5.943, 8.155, 18.215], [4.737, 9.896, 18.006], [9.667, 6.413, 17.885], [3.539, 9.737, 21.683], [3.888, 7.458, 17.388], [2.288, 9.73, 23.269], [2.288, 6.228, 23.262], [7.539, 6.229, 23.27], [9.902, 4.467, 19.974], [3.36, 2.495, 19.624], [4.954, 7.982, 22.165], [3.376, 9.747, 19.547], [3.582, 7.982, 23.635], [8.601, 9.727, 19.583], [5.732, 4.259, 18.284], [5.122, 4.674, 16.414], [7.535, 2.729, 23.267], [1.842, 4.47, 15.688], [8.521, 2.762, 19.553], [8.644, 6.19, 19.624], [1.139, 0.981, 23.695], [7.386, 4.623, 19.566], [3.582, 4.479, 23.633], [10.202, 0.98, 22.167], [0.729, 0.991, 18.33], [6.391, 7.983, 23.695], [6.064, 2.729, 21.877], [7.1, 2.801, 18.024], [6.478, 1.006, 16.087], [5.489, 6.189, 18.706], [6.16, 0.954, 18.012], [3.541, 6.231, 21.679], [0.863, 1.822, 13.588], [6.067, 6.231, 21.88], [4.95, 0.979, 22.167], [1.141, 4.482, 23.692], [9.978, 9.691, 18.076], [8.79, 9.73, 21.684], [7.537, 9.73, 23.267], [10.2, 4.48, 22.168], [8.832, 7.98, 23.64], [5.09, 6.642, 15.677], [1.141, 7.977, 23.693], [3.538, 6.452, 19.39], [0.786, 7.805, 18.365], [3.557, 0.559, 15.269], [4.731, 8.152, 20.024], [2.128, 0.874, 19.816], [7.466, 0.93, 19.667], [8.789, 6.23, 21.684], [0.817, 6.229, 21.873], [6.39, 4.48, 23.692], [7.488, 7.903, 19.591], [1.851, 2.945, 18.4], [4.953, 4.48, 22.163], [6.388, 0.979, 23.693], [3.535, 2.725, 21.68], [3.581, 0.981, 23.643], [4.264, 4.376, 19.844], [8.786, 2.733, 21.683], [1.806, 5.951, 18.421], [6.068, 9.731, 21.874], [4.207, 6.775, 12.456], [7.248, 7.916, 12.101], [0.397, 4.313, 17.32], [3.458, 2.806, 15.693], [5.68, 0.26, 14.193], [6.982, 1.296, 12.577], [0.69, 7.99, 16.24], [9.981, 0.93, 20.038], [7.154, 3.658, 14.159], [3.215, 7.03, 14.528], [2.767, 0.992, 11.884], [9.759, 2.451, 18.035], [5.056, 8.737, 15.32], [9.789, 0.317, 15.254], [5.593, 5.989, 13.904], [1.987, 9.733, 17.918], [2.249, 8.034, 19.78], [8.884, 8.905, 16.065], [9.679, 3.146, 15.232], [0.792, 6.178, 14.158], [2.895, 9.049, 15.865], [6.811, 7.264, 16.609]]}, "run_times": ["melt and quench of 2 cells with the learned potential PET-MAD, 64 runs (166 atoms): 2,112 to 5,669 s each on 4 vCPUs (AMD EPYC, Intel Xeon).", "r²SCAN relaxation, 128 runs (166 atoms): 172 to 1,540 s each on 16 vCPUs (AMD EPYC, Intel Xeon).", "HSE06 single point, 4 runs (166 atoms): 456 to 964 s each on 16 vCPUs (AMD EPYC, Intel Xeon)."]}